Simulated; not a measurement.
{"film": "amorphous In–Ga oxide (In:Ga = 1:2)", "defect": "one added H", "series": "Added H atoms in amorphous In–Ga oxide (In:Ga = 1:2), from site to site", "method": "Plane-wave PAW DFT in our DFT code, at the one k-point (¼, ¼, ¼) and at the film's own fixed lattice. r²SCAN found the structures, with the middle of a smooth cutoff at 330 eV in the searches and then at 540 eV. HSE06, DD-PBE0 and HISS are single points at those structures, at 510 eV. DD-PBE0 has 1/ε∞ = 0.284 of exact exchange, by the film's calculated ε∞, and HISS is a double range-separated hybrid. An even number of electrons was relaxed without spin, and then tested for a lower magnetic state in r²SCAN, but in the hybrids only at saddles with a narrow gap. \"HSE06, relaxed\" is no single point, but has each structure converged again in HSE06. At each charge DFT relaxed starting structures about the site, and for a full shell that stayed there a learned potential proposed more. The lowest form at the site was taken, which needn't be the lowest in the cell. Where hops were searched, it then settled, step by step, into any lower minimum that it reaches with its electrons kept, either over less than 0.2 eV or, if that minimum is no hop away, by a way no higher than its lowest hop. Values are for the settled form unless they say otherwise. H was searched throughout one sphere, of radius 3.5 Å about an O, so its forms lie at different places. At +1 it's a hydroxyl. At −1 it was searched as H⁻ on metal, and separately as a hydroxyl beside two electrons that metals trap within 4.2 Å of the H, and a level takes the lower of those in each method unless it says otherwise. That second search mostly began by drawing two metals together as the O between them made way. It had no learned potential, hops or settling, so how fast its form arises is unknown, and charge 0 wasn't started from it. A formation energy has the Fermi level at the conduction edge, counts O from ½O₂ and H from ½H₂ at rest, and has Kumagai and Oba's correction for a charge's images. A level (q/q′) is the Fermi level at which those charges tie. Levels are counted from the same method's conduction edge in the perfect cell, with its atoms at rest, so a negative one is in the gap and a positive one in the band. That edge is at Γ, from a 2×2×2 mesh. Electrons that spread over more than a quarter of the atoms are the band's, and give no value. Atoms' shares and charges, lengths and harmonic wavenumbers are r²SCAN's. A free energy adds the ideal gas and three modes for each atom that comes or goes, and no other change in the film's vibrations or edges. To see whether the glass itself had relaxed, each full shell's form was undone, with any missing O put back in the best of up to 25 holes. A form one hop away wasn't, and may include such a gain. It's the end of one of the lowest few hops, and others may end lower. In, Ga and Zn count as bonded to O within 2.65, 2.35 and 2.5 Å, and to H within 2.45, 2.2 and 2.25. A bond to O is broken or made if it passes that by 0.15 Å on both sides. Coordinates are in Å from the O, the vacant site, the H or the middle of two H.", "film's_making": "The film is modelled by 8 cubic, periodic and stoichiometric cells of 180 atoms, with no surface and no hydrogen of their own. A learned potential cooled each from a melt, at 10 K/ps from 1,900 to 700 K, at no pressure. r²SCAN relaxed the cells to zero pressure, though a cube keeps a shear stress of about 1 GPa, and aged them: it put a vacancy (neutral, and +2) or a proton at each O, or a hydride beside each metal atom, relaxed, undid that and relaxed again, and kept any form that was over 0.04 eV lower with no O–O or metal–metal bond. A wider search can still find lower ones. A sputtered or ALD film isn't made so, and its structure may differ.", "known_errors": "At 34 sites r²SCAN's search was repeated with twice the effort and another seed. Of their 60 forms, 49 kept their energy within 0.05 eV. Seven came out lower, by up to 0.4 eV (about 30% of r²SCAN's gap), and four higher, by up to 0.75. Forms in five compositions were relaxed again in cells eight times as large, in r²SCAN at the lower cutoff and with no new search. Some bare vacancies then gave their electrons to the band, and fell by 0.4 to 1.5 eV (30% of r²SCAN's gap or more), so the small cell can hold forms that a film wouldn't. They were all three neutral ones whose filled level lay within 0.3 eV of the conduction edge, three of 13 from there to 0.7, and seven of nine at +1 within 0.6, but none of 13 deeper forms. With electrons kept at the defect, 39 levels moved by 0.05 eV (root mean square; 4% of that gap), and 81 formation energies by 0.06, but 20 others, in which more than five atoms move over 0.5 Å, by 0.18 (15%). At the same structures, 16 r²SCAN levels differed in VASP by 0.04 eV, and 40 formation energies by 0.07 (root mean squares; 3 and 5% of the gap). From each method's conduction edge, 29 levels lay on average 0.57 eV higher in r²SCAN than in the RPA with G₀W₀'s edge, and 0.40 higher in HSE06 (19 and 14% of G₀W₀'s gap). DD-PBE0's and HISS's differed from the RPA's by 2 and 5% of it (root mean squares), though their gaps are 17% wider. Those tests were made before the hydroxyl was searched at −1. With about twice the starts its energy stayed within 0.05 eV at 17 of 24 sites, fell at six, by up to 0.3 eV (about 25% of r²SCAN's gap), and rose at one, by 0.4. A site then also starts from the whole cell's other minima, which lowered about one in eight, by a median of 0.3 eV and up to 1.2. Others may be missed by as much. In cells eight times as large, 20 forms with two electrons trapped beside one H were relaxed again too. Five of the nine whose filled level lay over r²SCAN's conduction edge or within 0.3 eV of it gave them to the band, but none of 11 deeper ones. With their electrons kept, their levels moved by 0.05 eV (root mean square; 3% of r²SCAN's gap). With the hydroxyl, 13 r²SCAN levels differed in VASP by 0.02 eV (2% of the gap), and 11 lay on average 0.57 eV over the RPA's, HSE06's 0.36 over, DD-PBE0's 0.04 under and HISS's 0.06 over (19, 12, 1 and 2% of G₀W₀'s gap). The correction for images puts its whole charge at the H, which by a model of two point charges lowers its level by about 0.02 eV.", "lab_check": "We found no measured thermodynamic level or formation energy of this defect in an amorphous film, so those and their trends with composition are unchecked. r²SCAN and HSE06 make H a shallow donor in crystalline ZnO, In₂O₃ and β-Ga₂O₃, as H or muonium is observed to be, while DD-PBE0 and HISS put its (+1/−1) level 0.3 eV under β-Ga₂O₃'s conduction edge. In dense amorphous InGaZnO₄ each method makes the lowest H⁺ stabler than the lowest H⁻ up to the conduction edge, in all eight cells, and in HSE06 no neutral atom was stable at any of 58 sites, as measured carriers and muons imply. A hydroxyl beside two trapped electrons, which was searched after that check, is stabler than the cell's lowest H⁺ at the edge in one of them in DD-PBE0 and HISS, and in none in r²SCAN or HSE06. With no bar set, H⁻'s filled level there (at the 50 or so sites where it stood out from the valence band) was on average 27% shallower in HSE06 than a measured state that grows with H but may be OH's, and 3 to 6% deeper in HISS and DD-PBE0. Five of hydrogen's harmonic wavenumbers in crystalline ZnO and In₂O₃ were 5.3% from measured ones in r²SCAN (root mean square, with the stretches' anharmonicity taken out), which just misses our bar of 5%. HSE06's gap of amorphous InGaZnO₄ is 21% under measured ones, and DD-PBE0's and HISS's are 8 to 9% over.", "cell": {"atoms": "In24 Ga48 O108", "side_Å": 13.11, "film's_density_g/cm³": 5.82}, "site": "cell 7, site 105, an O that was chosen at random, apart from its cell's others", "cell's_gap_eV": {"r²SCAN": 1.77, "HSE06": 2.87, "DD-PBE0": 3.91, "HISS": 3.87, "HSE06, relaxed": 2.91}, "calculated_static_permittivity_in_the_correction": 12.8, "charges": [{"charge": "+1", "starting_structures": "58, of which 10 went to another place or bonding", "hydrogen_is": "a hydroxyl", "hydrogen": [{"nearest_O_Å": 0.979, "next_O_Å": 2.14, "between_those_O_Å": 3.05, "nearest_O's_metals": "Ga at 1.90 Å (4 O), Ga at 1.94 Å (4 O)", "Bader_charge_e": 0.62}], "from_the_chosen_site_Å": 2.73, "film's_change": {"furthest_move": "O by 0.24 Å"}, "atoms_within_3.5_Å_xyz": "H 0.00 0.00 0.00; O -0.28 -0.67 -0.66; O -0.24 1.24 1.72; Ga -1.86 -0.06 -1.51; Ga 1.14 -1.98 -0.78; O 1.08 -1.06 2.22; O 2.52 -1.00 -0.11; O -2.55 1.40 -0.59; Ga -0.73 -0.23 2.87; Ga 2.53 0.04 1.75; O 1.88 2.13 -1.51; In -2.23 2.11 1.37; O -1.28 0.82 -3.01; O 0.54 -3.35 0.34; O 3.01 1.49 0.71", "H's_wavenumbers_cm⁻¹": [3496, 1173, 569], "formation_energy_eV": {"r²SCAN": -0.55, "HSE06": -0.37, "DD-PBE0": 0.05, "HISS": 0.0, "HSE06, relaxed": -0.34}, "of_which_the_images'_correction_in_r²SCAN_eV": 0.12, "to_add_for_a_free_energy_eV": {"for its H, against 0.05 bar of H₂": {"100 °C": 0.44}}}, {"charge": "0", "searched_without": "any start from the hydroxyl beside trapped electrons, which with one electron may be a form too, and the lowest", "starting_structures": "2, of which 1 trapped their charge elsewhere in the film and 1 gave electrons to the conduction band", "no_form": "r²SCAN found none here, and the hybrids weren't tried."}, {"charge": "−1", "searched_as": "H⁻ on metal", "starting_structures": "45, of which 8 went to another place or bonding and 13 gave electrons to the conduction band", "hydrogen_is": "H on metal", "hydrogen": [{"nearest_O_Å": 2.631, "its_metals": "Ga at 1.55 Å (3 O)", "Bader_charge_e": -0.4}], "from_the_chosen_site_Å": 3.47, "film's_change": {"furthest_move": "O by 1.47 Å", "move_over_0.5_Å": "7 O", "bonds_broken": "2 In–O and 3 Ga–O", "bonds_made": "1 In–O and 2 Ga–O"}, "atoms_within_3.5_Å_xyz": "H 0.00 0.00 0.00; Ga -0.11 -0.22 -1.53; O 1.17 1.62 1.71; In -0.86 2.28 1.11; O -1.45 2.11 -1.03; O -1.07 0.63 2.49; Ga 0.75 0.05 2.71; O 1.32 -1.14 -2.25; O -1.72 -0.95 -2.10; O 0.15 1.07 -2.89; O 2.52 -0.78 2.00; O 0.43 -1.85 2.84; Ga 2.64 -1.90 -1.30", "H's_wavenumbers_cm⁻¹": [1940, 667, 553], "highest_filled_Kohn–Sham_level_with_over_8%_on_H,_where_near_or_over_the_valence_edge_eV": {"HSE06": -2.91, "DD-PBE0": -3.94, "HISS": -3.87, "HSE06, relaxed": -2.82}, "formation_energy_eV": {"r²SCAN": 0.82, "HSE06": 0.75, "DD-PBE0": 0.31, "HISS": 0.32, "HSE06, relaxed": 0.7}, "of_which_the_images'_correction_in_r²SCAN_eV": 0.03}, {"charge": "−1", "searched_as": "a hydroxyl beside two trapped electrons", "starting_structures": "91, of which 35 gave electrons to the conduction band and 33 went to another place or bonding", "hydrogen_is": "a hydroxyl", "hydrogen": [{"nearest_O_Å": 0.986, "next_O_Å": 1.74, "between_those_O_Å": 2.67, "nearest_O's_metals": "Ga at 1.86 Å (4 O), In at 2.26 Å (5 O)", "Bader_charge_e": 0.63}], "trapped_electrons": {"of_the_highest_filled_level": "Ga with 3 O has 25% (and gains 0.70 e), In with 5 O has 17% (and gains 0.43 e)", "closest_of_those_metals": "Ga–In at 2.58 Å, against 3.29 in the perfect film"}, "from_the_chosen_site_Å": 3.09, "film's_change": {"furthest_move": "O by 1.44 Å", "move_over_0.5_Å": "4 O and 1 In", "bonds_broken": "1 In–O and 3 Ga–O", "bonds_made": "1 In–O and 2 Ga–O"}, "atoms_within_3.5_Å_xyz": "H 0.00 0.00 0.00; O -0.80 0.14 -0.56; O 0.86 -0.19 1.50; Ga -1.00 -1.07 -1.95; In -2.30 1.36 0.61; Ga -0.41 -1.04 2.58; O -1.98 -0.18 2.16; Ga 1.45 1.40 2.39; O 1.39 2.59 1.07; O 0.31 -2.23 -2.18; O 2.27 1.28 -1.77; Ga 2.73 -0.93 1.28; O 2.87 -1.85 -0.47; O 3.40 0.64 0.53", "H's_wavenumbers_cm⁻¹": [3312, 1100, 717], "trapped_electrons'_Kohn–Sham_level_eV": {"r²SCAN": -0.49, "HSE06": -1.1, "DD-PBE0": -2.01, "HISS": -1.64, "HSE06, relaxed": -1.24}, "formation_energy_eV": {"r²SCAN": 0.75, "HSE06": 0.44, "DD-PBE0": -0.01, "HISS": 0.05, "HSE06, relaxed": 0.4}, "of_which_the_images'_correction_in_r²SCAN_eV": 0.07, "relaxed_at_+1,_in_r²SCAN_at_the_lower_cutoff": {"over_the_form_given_at_+1_eV": 1.11, "film's_furthest_atom_from_its_first_place_Å": 1.17}}], "level_(+1/−1)_from_the_conduction_edge_eV": {"r²SCAN": 0.65, "HSE06": 0.41, "DD-PBE0": -0.03, "HISS": 0.02, "HSE06, relaxed": 0.37}, "that_level_with_each_form_at_−1_eV": {"searched as H⁻ on metal": {"r²SCAN": 0.69, "HSE06": 0.56, "DD-PBE0": 0.13, "HISS": 0.16, "HSE06, relaxed": 0.52}, "searched as a hydroxyl beside two trapped electrons": {"r²SCAN": 0.65, "HSE06": 0.41, "DD-PBE0": -0.03, "HISS": 0.02, "HSE06, relaxed": 0.37}}, "stable_charge_at_the_conduction_edge,_before_any_hop": {"r²SCAN": "+1", "HSE06": "+1", "DD-PBE0": "−1", "HISS": "+1", "HSE06, relaxed": "+1"}, "those_methods_agree_on_it": false, "notes": ["In the first form at −1, the film doesn't go back once the defect is undone, but in r²SCAN stays 0.08 eV over where it began.", "In the second form at −1, the film doesn't go back once the defect is undone, but in r²SCAN stays 0.29 eV over where it began."], "note_on_the_runs": "A run of rough relaxations has up to four, with the time of all and the steps of the longest.", "run_times": ["rough r²SCAN relaxations of a search, in our DFT code, 56 runs (180 to 181 atoms): 96 to 2,260 s each on 4 vCPUs (AMD EPYC, Intel Xeon).", "relaxations with a learned potential, and not DFT, 2 runs (181 atoms): 4 to 5 s each on one shared H100.", "r²SCAN relaxation and single point, in our DFT code, 5 runs (180 to 181 atoms): 178 to 601 s each on 8 vCPUs (AMD EPYC, Intel Xeon).", "single points in HSE06, DD-PBE0, HISS, with the search for lower states, in our DFT code, 3 runs (181 atoms): 42 to 46 s each on one H100.", "HSE06 relaxation and single point, in our DFT code, 3 runs (181 atoms): 24 to 50 s each on one H100.", "r²SCAN force constants by finite differences, in our DFT code, 3 runs (181 atoms): 422 to 620 s each on 8 vCPUs (AMD EPYC, Intel Xeon).", "the molecule H₂ in each method, in our DFT code (2 atoms): 43 s on one H200.", "rough r²SCAN relaxations of a search, in our DFT code (180 atoms): 8 s on one H200.", "r²SCAN relaxation and single point, in our DFT code (180 atoms): 14 s on one H200.", "single points in HSE06, DD-PBE0, HISS, with the search for lower states, in our DFT code (180 atoms): 48 s on one H200.", "HSE06 relaxation and single point, in our DFT code (180 atoms): 20 s on one H200.", "single points in r²SCAN, HSE06, DD-PBE0, HISS, with the search for lower states, in our DFT code (180 atoms): 136 s on one H200.", "single points in HSE06, with the search for lower states, in our DFT code (180 atoms): 41 s on one H200."]}